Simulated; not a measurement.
{"film": "amorphous InGaZnO₄ (cooled at 270 K/ps)", "defect": "an oxygen vacancy", "method": "Plane-wave PAW DFT in VASP 6.6.1, with the potentials In_d, Ga_d_GW, Zn, O and H, at 450 eV, in a periodic amorphous cell of about 72 metal atoms, made self-consistent at the one k-point (¼, ¼, ¼). Each run begins with a rough one in PBEsol, which in a charged cell gives a BRMIX warning, as it starts from neutral atoms. Every run is a single point at a structure that r²SCAN relaxed in our DFT code, in a cell that a learned potential had quenched. A defect's structure is a minimum from a search about one site. It needn't be the lowest there, nor its charge the stable one. The cell has one defect for about 100 O, and a uniform background cancels any charge. Its O are matched to the perfect film's by the least movement, which also names any vacant site, and a distance from the defect is from the nearest of that site and its H. r²SCAN and LAK are meta-GGAs, and HSE06 is a screened hybrid. A shift is a core electron's binding energy, as XPS sees it, less its element's mean in the perfect cell. An initial-state shift has no hole, and is that of the depth of r²SCAN's 1s level, for the metals too. A shift with the hole comes from the cost in total energy of taking an electron from one atom's O 1s, In 3d, Ga 2p or Zn 2p shell and out of the cell, while the valence electrons relax, without spin, and the atoms and the other core electrons are held. That cost less the 1s level's depth is set against its mean over eight O, or two atoms of that metal, drawn at random from the perfect cell, and the difference is added to the initial-state shift. A defect's cell is aligned with the perfect one on the levels of the half of the atoms that lie furthest from the defect. The atoms described are any hydroxyl's O, the nearest metal to any H on metal and, where electrons are trapped, the nearby metal or pair of metals whose spheres gain most s electrons in r²SCAN. Beside an H, those must also match the metals that hold the electrons in our DFT code. If that leaves no O or no metal, the most changed one is added, which is that within 4 Å whose 1s level the defect moves most, up or down. In, Ga and Zn count as bonded to O within 2.65, 2.35 and 2.5 Å, and to H within 2.45, 2.2 and 2.25, and H to O within 1.3.", "film's_making": "The film is modelled by 8 cubic, periodic and stoichiometric cells of 168 atoms, with no surface and no hydrogen of their own. A learned potential cooled each from a melt, at 270 K/ps from 1,900 to 700 K, at no pressure. r²SCAN relaxed the cells to zero pressure, though a cube keeps a shear stress of about 1 GPa, and aged them: it put a vacancy (neutral, and +2) or a proton at each O, or a hydride beside each metal atom, relaxed, undid that and relaxed again, and kept any form that was over 0.04 eV lower with no O–O or metal–metal bond. A wider search can still find lower ones. A sputtered or ALD film isn't made so, and its structure may differ.", "known_errors": "An initial-state shift can have the wrong sign beside a defect: in our first 450 or so defects, r²SCAN's hole added 0.4 to 1.0 eV at a hydroxyl, and took 0.3 to 1.0 eV from a metal with trapped electrons, 0.2 ± 0.1 from a hydride's metal and 0.1 ± 0.2 from an O beside a vacancy. Beside a charged defect that was alone, with no free carriers, the shifts would be roughly 0.2 eV higher for each positive charge and lower for each negative one, which can be 100% of them, and that isn't added. The few drawn atoms leave the zero of the shifts with a hole unsure by about 0.04 eV, or 8% of a shift of 0.5 eV. In five defects' cells, a cutoff of 600 eV or four k-points moved r²SCAN's shifts by at most 0.01 eV, or 2% of their mean size. Between gases, such shifts were within about 5% of those of PySCF with all electrons, though each metal had only two or three gases. No larger cell was tried, and no second code has repeated a film.", "lab_check": "Against hydroxyls' measured O 1s shifts in eight crystalline hydroxides and oxyhydroxides, r²SCAN's were 14% (0.16 eV) off on average, mostly too small, which passes our bar of 25%. LAK's and HSE06's were 12% off. In amorphous InGaZnO₄, ZnGa₂O₄ and ZnAl₂O₄, seven separations of O 1s from a metal's line, less the same in that metal's own oxide, were 92% (0.23 eV) off in r²SCAN, which misses that bar, though the sources themselves scatter by 0.1 to 0.3 eV. The shifts of metal–metal bonds in GaSe and InSe had the right sign and were 33% too small, but are too few for a test. No shift at a vacancy or a hydride was checked.", "series": "XPS shifts: oxygen vacancies in amorphous InGaZnO₄ (cooled at 270 K/ps)", "cell": {"name": "cell 4, site 121", "atoms_with_no_defect": "In24 Ga24 Zn24 O96", "side_Å": 12.87, "film's_density_g/cm³": 5.75}, "charge": "0", "metals_about_the_vacant_site_in_the_perfect_film": "InGaZn", "atoms_within_4_Å_of_the_defect_or_described_below,_by_their_numbers_in_this_cell,_xyz_in_Å": "the vacant site: 0.00 0.00 0.00; Zn 62: -0.37 1.07 0.70; Ga 39: -1.79 -0.78 -0.02; In 2: -0.42 0.27 -2.31; O 150: 0.91 1.71 1.88; O 119: -1.95 -1.30 -1.80; O 99: -1.65 -2.30 1.05; O 164: -1.95 2.26 0.69; O 92: 0.58 -1.57 -2.61; O 124: 1.05 1.72 -2.42; Ga 42: -1.05 -1.58 2.63; O 76: 1.35 -2.86 0.74; O 109: 0.72 -1.20 2.98; O 108: -1.91 -0.03 2.87; Ga 32: 2.67 -2.20 -0.33; O 148: -3.51 -0.10 0.32; O 123: 3.04 -0.91 -1.59; O 115: -2.22 1.48 -2.37; Zn 68: -0.32 -3.66 0.54; Zn 50: 2.89 1.62 -1.75; In 21: 1.41 0.77 3.63", "about_this_form": ["The perfect film here is a lower form of the cell, to which the search for this defect led, though the drawn atoms are the first form's."], "atoms": [{"line": "O 1s of atom 99", "is": "the most changed O within 4 Å", "neighbours_(and_how_many_O_each_metal_has)": "Ga at 1.83 Å (4 O), Ga at 1.86 Å (3 O), Zn at 1.97 Å (4 O)", "from_the_defect_Å": 3.02, "in_the_perfect_film": "Ga at 1.79 Å (4 O), Ga at 1.88 Å (5 O), Zn at 2.01 Å (5 O)", "moved_from_there_Å": 0.23, "initial-state_shift_in_r²SCAN_eV": 0.33, "of_which_the_change_from_the_perfect_film_eV": 0.59, "shift_with_the_hole_eV": {"r²SCAN": 0.44, "LAK": 0.45, "HSE06": 0.45}}, {"line": "Ga 2p of atom 39", "is": "a metal with a share of the trapped electrons", "neighbours": "O at 1.86, 1.86 and 1.88 Å; nearest metal Zn at 2.45 Å", "from_the_defect_Å": 1.96, "in_the_perfect_film": "O at 1.79, 1.84, 1.84 and 1.89 Å; nearest metal Ga at 2.92 Å", "moved_from_there_Å": 1.06, "s_electrons_gained_in_r²SCAN": 0.07, "initial-state_shift_in_r²SCAN_eV": 0.13, "of_which_the_change_from_the_perfect_film_eV": 0.33, "shift_with_the_hole_eV": {"r²SCAN": -0.37, "LAK": -0.42, "HSE06": -0.43}}, {"line": "Zn 2p of atom 62", "is": "a metal with a share of the trapped electrons", "neighbours": "O at 1.84 and 1.98 Å; nearest metal Ga at 2.45 Å", "from_the_defect_Å": 1.33, "in_the_perfect_film": "O at 1.84, 1.90, 1.93 and 2.22 Å; nearest metal Ga at 2.69 Å", "moved_from_there_Å": 0.67, "s_electrons_gained_in_r²SCAN": 0.07, "initial-state_shift_in_r²SCAN_eV": 1.03, "of_which_the_change_from_the_perfect_film_eV": 1.38, "shift_with_the_hole_eV": {"r²SCAN": 0.28, "LAK": 0.24, "HSE06": 0.24}}], "other_atoms_within_4_Å": {"columns": "the atom (and its neighbours), its distance from the defect in Å, its initial-state shift in r²SCAN, and the change in that from the perfect film, in eV", "rows": ["In 2 (5 O, was 6 O) 2.36 0.27 0.45", "O 150 (InZn2) 2.70 -0.49 0.36", "O 119 (In3Ga) 2.95 0.26 0.05", "O 164 (In3Zn) 3.06 -0.27 -0.06", "O 92 (In2Ga) 3.10 -0.07 0.17", "O 124 (InGaZn, was In2GaZn) 3.15 0.09 0.19", "Ga 42 (4 O, was 5 O) 3.24 -0.04 0.54", "O 76 (GaZn2, was Ga2Zn2) 3.25 -0.22 -0.16", "O 109 (In2Ga, was In2GaZn) 3.29 -0.22 0.14", "O 108 (InGaZn, was InGaZn2) 3.45 -0.38 0.37", "Ga 32 (4 O) 3.48 0.01 -0.16", "O 148 (In3Ga) 3.53 0.06 0.04", "O 123 (Ga2Zn, was Ga2Zn2) 3.55 0.55 -0.30", "O 115 (In2Ga, was In3Ga) 3.57 -0.23 -0.14", "Zn 68 (4 O, was 5 O) 3.71 0.20 0.44", "Zn 50 (3 O, was 4 O) 3.75 0.36 0.16", "In 21 (5 O) 3.97 -0.32 0.14"]}, "initial-state_shifts_in_r²SCAN_of_the_cell's_95_O": {"mean_change_from_the_perfect_film_of_the_12_within_4_Å_eV": 0.11, "greatest_eV": {"here": 0.84, "at_the_same_sites_in_the_perfect_film": 0.84}, "number_over_+0.8_eV": {"here": 1, "at_the_same_sites_in_the_perfect_film": 1}}, "mean_seconds_for_one_hole_on_16_vCPUs,_with_the_last_two_starting_from_r²SCAN's_orbitals": {"the start in PBEsol": 254, "r²SCAN": 363, "LAK": 428, "HSE06": 2252}, "run_times": ["r²SCAN ground state, with core levels and field gradients, in VASP, 2 runs (167 to 168 atoms): 676 to 883 s each on 16 vCPUs (AMD EPYC).", "single points with a core hole in r²SCAN, then LAK, then HSE06, in VASP, 3 runs (167 atoms): 3,164 to 3,543 s each on 16 vCPUs (Intel Xeon).", "LAK ground state, with core levels and field gradients, in VASP (167 atoms): 1,099 s on 16 vCPUs (AMD EPYC).", "HSE06 ground state, with core levels and field gradients, in VASP (167 atoms): 3,417 s on 16 vCPUs (AMD EPYC)."]}